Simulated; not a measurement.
{"formula": "DyAs", "space_group": "Fm-3m", "property": "relaxed structure and ground state", "method": {"name": "B3LYP", "program": "our DFT code", "in_general": "The crystal is relaxed with density functional theory in our DFT code, a plane-wave PAW code, using B3LYP, a hybrid functional that was fitted to molecules, with a fifth of exact exchange, with spin. DFT starts from a learned potential's guess (PET-MAD or PET-OMat) where that lies near the starting structure, and from the starting structure too where the guess goes far. A few collinear magnetic orders are tried wherever a moment survives, and the relaxation keeps the starting symmetry unless such an order lowers it. All this is at 0 K, for perfectly ordered crystals, without zero-point energy, spin–orbit coupling, a Hubbard U or long-range dispersion forces. Here r²SCAN relaxes each crystal first and searches its magnetic orders. B3LYP then relaxes it again on a coarser k-mesh, and its energy is corrected to the usual mesh by the change that r²SCAN shows between the two. In HSE06, where we tested it, that leaves an error of about 2 meV per atom in an insulator, and up to 20 in a metal. Where both functionals give a crystal no moments and a gap of over 0.15 eV, and r²SCAN shows that the coarser mesh displaces its structure, that is corrected in the same way.", "caveats": ["Holding 4f in the core can leave false steps in formation energy against La and Lu, which keep it in the valence. We haven't measured them in B3LYP. A frozen 4f shell overstates the lanthanides' contraction. In our r²SCAN tests against measured cells, insulators' volumes were typically 2% too large with Pr or Nd and 1 to 2% too small with Dy to Tm, against 0.5% too large with Y, La or Lu.", "Our PAW files hold the 4f electrons of Dy in the core, as those of a trivalent ion, so its 4f moments and levels are left out unless a method treats that shell by name."]}, "notes": ["Dy is calculated as trivalent, with its 4f electrons held in the core, so their moment and levels are left out. Its PAW file is pslibrary's, regenerated by Quantum ESPRESSO 7.5's atomic code with an added f projector that was set by agreement with VASP.", "Holding 4f in the core can leave false steps in formation energy against La and Lu, which keep it in the valence. We haven't measured them in B3LYP. A frozen 4f shell overstates the lanthanides' contraction. In our r²SCAN tests against measured cells, insulators' volumes were typically 2% too large with Pr or Nd and 1 to 2% too small with Dy to Tm, against 0.5% too large with Y, La or Lu.", "B3LYP began from r²SCAN's result, and ran on a coarser k-mesh. Its energy is corrected to the usual mesh by the change that r²SCAN shows between the two, which in a metal leaves it uncertain by 5 to 20 meV per atom."], "caution": "Some of these results are doubtful; see the notes after them.", "values": {"volume_Å3_per_atom": 25.39, "density_g_per_cm3": 7.76, "formation_energy_eV_per_atom": -1.753, "magnetic_order_without_4f_moments": "none"}, "structure": {"cell": {"a": 5.878}, "sites": [["Dy", "4a", 0, 0, 0], ["As", "4b", 0.5, 0.5, 0.5]], "relaxed_in": "B3LYP", "starting_structure": "a measured one from the Crystallography Open Database", "before_relaxation": {"space_group": "Fm-3m", "cell": {"a": 5.78}, "sites": [["Dy", "4a", 0, 0, 0], ["As", "4b", 0.5, 0.5, 0.5]]}}, "measured": ["Measured at an unlisted temperature: a = 5.780 Å (Wyckoff, Crystal Structures, volume 1, 1963; COD 9008623). The relaxed volume is 5.2% larger."], "notes_on_the_results": {"notes": ["Relaxed DyAs: space group Fm-3m, 2 atoms in the primitive cell, 25.39 Å³ per atom, 7.76 g/cm³", "Neighbours: Dy has 6 As at 2.94 Å [DyAs₆ octahedron]. As has 6 Dy at 2.94 Å.", "Formation energy: −1.753 eV per atom, from hcp Dy (space group P6_3/mmc, with weak antiferromagnetic 5d moments in B3LYP) and grey As (space group R-3m).", "Magnetism: no moments. Dy's 4f moment is left out, since its 4f electrons are held in the core. No lower state with moments came from a search in r²SCAN.", "r²SCAN had relaxed the crystal to 24.42 Å³ per atom.", "Band gap (B3LYP): not settled. The run ends with no gap, but an unscreened hybrid keeps a slight overlap of bands that its start had, so a gap of a few tenths of an eV isn't ruled out."]}, "run_times": {"this_calculation": ["Our DFT code, r²SCAN single point, 6 runs (2 atoms): from 2 s (10×10×10 k-mesh, light settings) to 8 s (10×10×10 k-mesh, spin-polarised, light settings) on 4 vCPUs (Intel Xeon), summing to 26 s.", "Our DFT code, r²SCAN relaxation, 2 runs (2 atoms, 4 steps): 13 s (12×12×12 k-mesh) and 16 s (16×16×16 k-mesh) on 4 vCPUs (Intel Xeon).", "Our DFT code, B3LYP relaxation (2 atoms, 1,024 k-points, 5 steps): 2.3 min on 16 vCPUs (AMD EPYC).", "Together these used 40 vCPU-minutes."]}}